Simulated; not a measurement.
{"formula": "CaCe2Se4", "space_group": "I-42d", "property": "band gap", "method": {"name": "HSE06, without phonons or spin–orbit coupling", "program": "dft", "known_error": "We have no test on such magnets, and in our tests on 44 magnetic insulators of 3d metals HSE06 missed the measured gap by 0.7 eV on average."}, "notes": ["Whether the gap is direct is judged in the zone of the magnetic cell, which is twice as large as the crystal's primitive cell and folds its bands.", "The remaining notes are on the crystal's structure and ground state.", "r²SCAN leaves the 4f electron of trivalent Ce at the Fermi level, which can make an insulator a metal. A partly filled 4f shell has several states in r²SCAN, and a calculation can end in one that is up to 0.1 eV per atom above the lowest.", "r²SCAN+rVV10 can choose the wrong magnetic order, or give one to a crystal that really has none."], "caution": "The crystal's structure or ground state is in some doubt; see the notes after the results.", "values": {"band_gap_eV": 2.61, "gap_type": "direct", "least_direct_gap_eV": 2.61}, "structure": {"cell": {"a": 8.924, "c": 8.986}, "sites": [["Ca", "4a", 0, 0, 0], ["Ce", "8d", 0.3724, 0.25, 0.125], ["Se", "16e", 0.0726, 0.1796, 0.304]], "relaxed_in": "r²SCAN+rVV10", "starting_structure": "a calculated one, made by putting other elements into a structure from the Materials Project or the Crystallography Open Database and relaxing it with the learned potential PET-OMat"}, "ground_state": {"method": "r²SCAN+rVV10", "program": "dft", "energy_above_hull_meV_per_atom": 0, "band_gap_eV": 0.93, "magnetic_order": "antiferromagnetic", "kind_of_order_is_decided_in_this_method": false}, "notes_on_the_results": {"notes": ["The remaining notes are on the crystal's structure and ground state.", "The magnetic order is undecided, since the states that were compared may fill their orbitals differently."]}, "run_times": {"this_property": ["HSE06 single point with band energies (28 atoms, 16 k-points, bands at 5 k-points, spin-polarised): 80 min on 32 vCPUs (Intel Xeon)."]}}